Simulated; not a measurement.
{"formula": "SrAl2Si2", "space_group": "P6_3/mmc", "property": "plasma frequency and Fermi velocity", "method": {"name": "r²SCAN", "program": "The DFT code and BoltzTraP2 26.3.1", "known_error": "In our tests on 28 metals, its plasma frequencies missed the measured ones by 13% in the median and were mostly too high, most of all in the magnets Fe and FeSn, at 1.7 and 2.6 times the measured."}, "notes": ["BoltzTraP2 interpolated the bands from 208 irreducible k-points. The sums over the Fermi surface are at 300 K, without spin–orbit coupling. The plasma frequency is Drude's, unscreened. All electrons are taken to have one mean free path λ, which isn't calculated. Correlations that make electrons heavier are left out."], "caution": "Some of these results are doubtful; see the notes after them.", "structure": {"cell": {"a": 4.187, "c": 14.917}, "sites": [["Sr", "2b", 0, 0, 0.25], ["Al", "4f", "1/3", "2/3", 0.0624], ["Si", "4f", "1/3", "2/3", 0.6105]], "relaxed_in": "r²SCAN", "starting_structure": "a calculated one from the Alexandria database"}, "values": {"plasma_frequency_eV": 1.21, "rms_fermi_velocity_1e5_m_per_s": 3.28, "resistivity_times_mean_free_path_1e-16_ohm_m2": 120, "lowest_plasma_frequency_eV": 1.2, "highest_plasma_frequency_eV": 1.24, "resistivity_times_mean_free_path_along_best_axis_1e-16_ohm_m2": 106, "resistivity_times_mean_free_path_along_worst_axis_1e-16_ohm_m2": 128}, "ground_state": {"method": "r²SCAN", "program": "dft", "energy_above_hull_meV_per_atom": 22, "magnetic_order": "none"}, "notes_on_the_results": {"notes": ["The plasma frequency is 1.20 eV in the ab plane and 1.24 along c, with a root mean square of 1.21. On their own k-mesh, these sums have 0.12 states per eV and atom at the Fermi level.", "The resistivity times λ is 128 × 10⁻¹⁶ Ω m² in the ab plane and 106 along c, with a harmonic mean of 120.", "In this method it has few carriers, whose number rests on a slight overlap of the bands, so these figures are only rough.", "The remaining notes are on the crystal's structure and ground state.", "The crystal lies 22 meV per atom above another structure of this formula, one from the Materials Project in space group P-3m1.", "The ground state's bands, in r²SCAN, touch or overlap only slightly, and that functional can close a real gap."]}, "run_times": {"this_property": ["r²SCAN single point with band energies (10 atoms, 300 k-points, bands at 48 k-points): 13 s on 4 vCPUs (Intel Xeon).", "r²SCAN single point with band energies, 4 runs (10 atoms, 300 k-points): from 4 s (bands at 90 k-points) to 7 s (bands at 320 k-points) on 16 vCPUs (AMD EPYC), summing to 22 s.", "BoltzTraP2, band interpolation and Boltzmann transport, 3 runs (10 atoms, 7 bands): from 5 s (48 irreducible k-points) to 6 s (208 irreducible k-points) on 4 vCPUs (AMD EPYC), summing to 17 s.", "Together these used 7.9 vCPU-minutes."]}}